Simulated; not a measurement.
{"formula": "Sc2CoNiIn4", "space_group": "Amm2", "property": "orbital make-up of the electronic states", "method": {"name": "r²SCAN, with Löwdin's projections of the states", "program": "our DFT code", "known_error": "In our tests on 61 crystals, our DFT code and VASP agreed within 0.05 eV on a centre and 1 point on a share nine times in ten, but another choice of orbitals often changes a share by 10 to 60% of itself, and typically moves a centre by 0.1 eV, or by 0.3 for an early metal's d and 0.7 for a metal's p."}, "notes": ["Our DFT code projects the states on free atoms' orbitals, made orthogonal by Löwdin's method, and our own script averages over energy, so counts and shares are approximate.", "A shell's centre is the mean energy of the middle 80% of its filled states, over all its element's atoms, and its marks are the means around their 10% and 90% points. Its count includes its share of the bonds, so a formally empty shell has one too.", "Energies are from the Fermi level, and states are counted down to −12 eV, or −17 for Sc 3d, In 5s and In 5p. A shell may have gaps between its marks, so its centre is a mean and needn't be a level. Weight in a distant band can pull a mark far out, and the centre too.", "Densities of states are of both spins, and are converged to about 5%, except beside narrow peaks and in dips. Those at the Fermi level are averaged over about 0.1 eV, so beside a steep edge they take in its tail.", "The rest of the states lies in shells that aren't named, such as most elements' outer s, or in no orbital, as between the atoms. Most metals' empty p shells aren't projected on, so their neighbours' counts and shares take in part of that weight.", "The d shell of Sc is wide enough to take in part of the neighbours' states, so its weight in the filled states and at the Fermi level can be too high.", "These states are calculated without spin–orbit coupling, which would split In 5p.", "The remaining notes are on the crystal's structure and ground state.", "r²SCAN puts the magnetic metals Cr, Fe and Co too low in energy beside many of their compounds, so one that has been made can seem unstable, most of all where that element is among its competing phases.", "r²SCAN can give a metal moments that are too large, or that the real one lacks, and can choose the wrong order."], "caution": "The crystal's structure or ground state is in some doubt; see the notes after the results.", "structure": {"cell": {"a": 7.311, "b": 4.156, "c": 10.016}, "sites": [["Sc", "2a", 0, 0, 0], ["Sc", "2b", 0.5, 0, 0.1397], ["Co", "2a", 0, 0, 0.2868], ["Ni", "2b", 0.5, 0, 0.8587], ["In", "4c", 0.2025, 0, 0.7131], ["In", "4c", 0.2995, 0, 0.43]], "relaxed_in": "r²SCAN", "starting_structure": "a calculated one from the Open Quantum Materials Database"}, "values": {"filled_shells": {"Sc 3d": {"electrons_per_atom": 1.8, "centre_eV": -1.68, "lower_mark_eV": -5.1, "upper_mark_eV": -0.2}, "Co 3d": {"electrons_per_atom": 8.0, "centre_eV": -1.49, "lower_mark_eV": -2.7, "upper_mark_eV": -0.5}, "Ni 3d": {"electrons_per_atom": 8.9, "centre_eV": -1.79, "lower_mark_eV": -2.7, "upper_mark_eV": -1.0}, "In 5s": {"electrons_per_atom": 1.1, "centre_eV": -6.1, "lower_mark_eV": -8.8, "upper_mark_eV": -2.1}, "In 5p": {"electrons_per_atom": 2.4, "centre_eV": -3.08, "lower_mark_eV": -7.0, "upper_mark_eV": -0.6}}, "states_at_the_fermi_level_per_eV_per_atom": 0.63, "mean_states_per_eV_per_atom_in_ranges_from_the_fermi_level": {"−1.5 to 0 eV": 0.95, "−0.3 to 0 eV": 0.71, "0 to 0.3 eV": 0.51, "0 to 1.5 eV": 0.65}, "shares_at_the_fermi_level_percent": {"Sc 3d": 34, "In 5p": 25, "Co 3d": 24, "Ni 3d": 8, "In 5s": 2, "the rest": 6}, "states_at_the_fermi_level_per_eV_per_atom_of_its_element": {"Sc 3d": 0.87, "Co 3d": 1.19, "Ni 3d": 0.41, "In 5s": 0.03, "In 5p": 0.32}}, "ground_state": {"method": "r²SCAN", "program": "our DFT code", "energy_above_hull_meV_per_atom": 75, "magnetic_order": "antiferromagnetic"}, "notes_on_the_results": {"notes": ["Within 1.5 eV of the Fermi level the density of states, per eV and atom and averaged over about 0.1 eV, is highest (1.48) at the lower end of that range. Within 1.5 eV of the Fermi level it is lowest (0.39) at +0.35 eV.", "The remaining notes are on the crystal's structure and ground state.", "Started from a learned potential's guess instead, DFT relaxes the crystal into another form, with space group Amm2 and 19.01 Å³ per atom, which is 6 meV per atom lower, and which the energy above the hull doesn't count."]}, "run_times": {"this_property": ["Our DFT code, r²SCAN single point with density of states (32 atoms, 5×5×5 k-mesh, 576-point k-mesh for the density of states, spin-polarised): 12 min on 16 vCPUs (AMD EPYC)."]}}